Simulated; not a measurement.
{"formula": "CsNO3", "space_group": "Pmmn", "property": "relaxed structure and formation energy", "method": {"name": "r²SCAN", "program": "dft", "known_error": "On oxides and halides in our tests, it missed measured formation enthalpies by 0.07 eV per atom and volumes by 1% on average. Its competing phases and elements may have used one too. Put on one zero, their energies agreed within 0.13 meV per atom in nine of ten, but about one magnetic run in fifty ended in another state."}, "notes": ["A learned potential took the relaxation's first steps, and DFT finished it. No distortion of lower symmetry was looked for, except any that an order of spins or orbitals brings, so the crystal may be unstable against one.", "The hull is built from a list of measured and predicted phases of these elements, in the same method. Most of those were relaxed by a learned potential and then loosely by DFT, which in a few left the potential's cell as it was.", "A label such as O1 counts that element's sites, in the structure's order.", "The formation energy is relative to bcc Cs, N₂ molecules and O₂ molecules.", "The gap in r²SCAN is typically 20 to 30% too narrow, by our tests."], "values": {"formation_energy_eV_per_atom": -1.068, "energy_above_hull_meV_per_atom": 0, "cohesive_energy_eV_per_atom": 3.87, "band_gap_eV": 3.73, "gap_is_direct": true, "least_direct_gap_eV": 3.73, "density_g_per_cm3": 3.69, "volume_Å3_per_atom": 17.56, "magnetic_order": "none", "dimensions_of_bonding": 3, "is_polar": false, "nearest_neighbours_Å": {"N–O": 1.25, "Cs–O": 3.17}, "neighbours": {"Cs": "12 O (4 at 3.17, 4 at 3.30 and 4 at 3.33 Å) [distorted CsO₁₂ anticuboctahedron]", "N": "3 O (2 at 1.25 and 1 at 1.26 Å)", "O1": "1 N at 1.26 Å and 4 Cs (2 at 3.17 and 2 at 3.30 Å)", "O2": "1 N at 1.25 Å and 4 Cs (1 at 3.17, 1 at 3.30 and 2 at 3.33 Å)"}, "shortest_distances_of_other_pairs_Å": {"Cs–N": 3.48}, "lowest_mixture_of_other_formulas": [{"formula": "Cs2(NO2)(NO3)", "space_group": "Ima2", "share_of_atoms": 0.9, "formation_energy_eV_per_atom": -1.026, "structure_is_from": "Alexandria"}, {"formula": "O2", "space_group": "C2/m", "share_of_atoms": 0.1, "formation_energy_eV_per_atom": -0.028, "structure_is_from": "the Materials Project"}], "energy_above_that_mixture_meV_per_atom": -142}, "measured": ["Measured on CsNO3 (α): density 3.685 g/cm³ (293 K).", "Measured on CsNO3 (II, P31): formation enthalpy -494.2 kJ/mol (298 K).", "Measured on CsNO3 (P31): formation enthalpy -118.11 kcal/mol, or -1.0244 eV/atom (298 K).", "Measured on CsNO3 (hexagonal, P31): formation enthalpy -495 kJ/mol, or -1.03 eV/atom.", "Measured on CsNO3 (P31): volume 17.70 Å³/atom (diffraction).", "Measured on CsNO3 (P31): volume 18.00 Å³/atom (diffraction)."], "structure": {"origin_choice": 2, "cell": {"a": 5.591, "b": 6.173, "c": 5.087}, "sites": [["Cs", "2a", 0.25, 0.25, 0.0991], ["N", "2b", 0.25, 0.75, 0.4921], ["O", "2b", 0.25, 0.75, 0.245], ["O", "4e", 0.25, 0.5741, 0.6153]], "relaxed_in": "r²SCAN", "before_relaxation": {"source": "a calculated one from the Materials Project", "space_group": "Pmmn", "origin_choice": 2, "cell": {"a": 5.55, "b": 6.155, "c": 5.079}, "sites": [["Cs", "2a", 0.25, 0.25, 0.0983], ["N", "2b", 0.25, 0.75, 0.494], ["O", "2b", 0.25, 0.75, 0.2453], ["O", "4e", 0.25, 0.5725, 0.6183]]}}, "notes_on_the_results": {"notes": ["Another structure of this formula, in space group P3_1, lies 5 meV per atom below the crystal, which counts as a tie, and has nearly the same volume.", "The relaxed crystal is itself among the listed phases, one from the Materials Project, and the Materials Project or the COD lists a sample in its space group.", "No moments survive from a start with parallel spins.", "The band gap is direct, at the zone-boundary point k = (0, 0, 0.5). Here k is in the reciprocal axes of the conventional cell."]}, "run_times": {"relaxation_and_ground_state": ["r²SCAN single point, 2 runs (10 atoms): 9 s (240 k-points) and 12 s (54 k-points, spin-polarised) on 4 vCPUs (AMD EPYC).", "r²SCAN relaxation (10 atoms, 54 k-points, 6 steps): 11 s on 4 vCPUs (AMD EPYC).", "r²SCAN single point with band energies, 2 runs (10 atoms, 54 k-points): 6 s (bands at 4 k-points) and 12 s (bands at 93 k-points) on 4 vCPUs (AMD EPYC).", "Together these used 3.3 vCPU-minutes."]}}